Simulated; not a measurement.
{"formula": "Eu2Si5N8", "space_group": "Pmn2_1", "property": "electronic permittivity and Born charges", "method": {"name": "HSE06 perturbation theory, with the ions held, on the structure from r²SCAN, in its magnetic order", "program": "dft", "known_error": "In our tests of HSE06 on 15 magnetic insulators, beside four in which it gave no value or didn't finish, the electronic permittivity was typically 6% from the measured one, and no crystal's mean error was much over 10%, except in two compounds of Eu, whose values were 20 and 51% too high."}, "notes": ["The indices and the reflectance, at normal incidence, hold well below the gap and above the vibrations, and the polarisability is by Clausius and Mossotti's relation. A single permittivity is a mean over directions, and the single index and the reflectance follow from the mean electronic permittivity. The principal indices are listed lowest first, and the birefringence is their spread.", "Tensors have x along a and y in the plane of a and b, and a Born tensor is that of the atom at its site's listed position, with a row for each direction of the field. An element's sites are numbered in the structure's order.", "The structure's stability wasn't tested in HSE06.", "The remaining notes are on the crystal's structure and ground state.", "r²SCAN can make the volume of a compound of divalent Eu 5% too small.", "r²SCAN puts europium's filled 4f states too high, so the real gap may be much wider than r²SCAN's.", "r²SCAN can choose the wrong magnetic order, or give one to a crystal that really has none."], "caution": "Some of these results are doubtful; see the notes after them.", "structure": {"cell": {"a": 5.696, "b": 6.81, "c": 9.323}, "sites": [["Eu", "2a", 0, 0.1123, 0], ["Eu", "2a", 0, 0.1235, 0.362], ["Si", "2a", 0, 0.5797, 0.905], ["Si", "2a", 0, 0.5978, 0.463], ["Si", "2a", 0, 0.9451, 0.6879], ["Si", "4b", 0.2482, 0.6664, 0.1826], ["N", "2a", 0, 0.4143, 0.5925], ["N", "2a", 0, 0.5749, 0.0938], ["N", "2a", 0, 0.8105, 0.8443], ["N", "2a", 0, 0.8274, 0.5257], ["N", "4b", 0.2486, 0.0867, 0.6943], ["N", "4b", 0.2496, 0.556, 0.3545]], "relaxed_in": "r²SCAN", "starting_structure": "a measured one from the Crystallography Open Database"}, "values": {"electronic_permittivity": 4.58, "refractive_index": 2.14, "principal_refractive_indices": [2.126, 2.141, 2.152], "birefringence": 0.027, "reflectance_below_the_gap": 0.132, "electronic_polarisability_Å3_per_formula_unit": 23.5, "electronic_permittivity_tensor": [[4.58, 0, 0], [0, 4.52, 0], [0, 0, 4.63]], "born_charges_e": [{"site": "Eu1", "mean": 2.62, "tensor": [[2.83, 0, 0], [0, 2.42, -0.33], [0, -0.25, 2.6]]}, {"site": "Eu2", "mean": 2.56, "tensor": [[2.65, 0, 0], [0, 2.51, 0.23], [0, 0.17, 2.53]]}, {"site": "Si1", "mean": 3.4, "tensor": [[3.16, 0, 0], [0, 3.86, 0.14], [0, -0.1, 3.19]]}, {"site": "Si2", "mean": 3.42, "tensor": [[3.29, 0, 0], [0, 3.73, 0], [0, 0.06, 3.25]]}, {"site": "Si3", "mean": 3.07, "tensor": [[2.86, 0, 0], [0, 2.92, 0.04], [0, 0, 3.41]]}, {"site": "Si4", "mean": 3.24, "tensor": [[3.26, 0.13, 0.08], [0.04, 3.35, -0.18], [0.1, -0.06, 3.12]]}, {"site": "N1", "mean": -2.62, "tensor": [[-2.68, 0, 0], [0, -2.57, 0.67], [0, 0.7, -2.61]]}, {"site": "N2", "mean": -2.59, "tensor": [[-2.78, 0, 0], [0, -2.05, -0.3], [0, -0.35, -2.93]]}, {"site": "N3", "mean": -2.74, "tensor": [[-2.16, 0, 0], [0, -3.31, 0.55], [0, 0.65, -2.74]]}, {"site": "N4", "mean": -2.75, "tensor": [[-2.29, 0, 0], [0, -3.12, -0.58], [0, -0.63, -2.83]]}, {"site": "N5", "mean": -2.7, "tensor": [[-2.74, -0.2, 0.04], [-0.31, -3.03, 0.1], [0, 0.05, -2.32]]}, {"site": "N6", "mean": -2.74, "tensor": [[-2.96, 0.39, 0.24], [0.47, -2.52, 0.43], [0.22, 0.35, -2.73]]}]}, "ground_state": {"method": "r²SCAN", "program": "dft", "energy_above_hull_meV_per_atom": 0, "magnetic_order": "ferromagnetic", "kind_of_order_is_decided_in_this_method": false}, "notes_on_the_results": {"notes": ["Where the gap without exact exchange is narrow or closed, as it is here, HSE06's electronic permittivity can be far off.", "The remaining notes are on the crystal's structure and ground state.", "The magnetic order is undecided, since the lowest states are too close to rank with confidence."]}, "run_times": {"this_property": ["HSE06 single point (30 atoms, 24 k-points, spin-polarised): 3.5 min on 16 vCPUs (AMD EPYC).", "HSE06 DFPT permittivity and Born charges with their ground state (30 atoms, 24 k-points, further k-points of its own for the field's response, spin-polarised): 14 min on 32 vCPUs (AMD EPYC).", "Together these used 8.2 vCPU-hours."]}}